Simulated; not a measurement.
{"formula": "ZnMn3Nb2O9", "space_group": "P3c1", "property": "magnetic ground state among collinear orders", "method": {"name": "r²SCAN+U (U = 1.7 eV on Mn)", "program": "dft", "known_error": "On oxides and halides with a U in our tests, it told rightly whether a magnet has a net moment or is an antiferromagnet in 158 of 184, missed measured ordered moments by 0.3 μB on average, and gave an order to 10 of 11 that really have none. Its competing phases and elements may have used any of our builds. Put on one zero, their energies agreed within 0.13 meV per atom in nine of ten, but about one magnetic run in fifty ended in another state."}, "notes": ["The moments are spins alone, and a site's is that within a sphere whose radius is about 0.4 of its atom's shortest bond.", "A label such as Mn1 counts that element's sites, in the structure's order.", "In our tests on oxides of divalent Mn or Ni, the gap in r²SCAN with a U was mostly too narrow, by up to 1.8 eV."], "caution": "Some of these results are doubtful; see the notes after them.", "structure": {"cell": {"a": 5.281, "c": 14.339}, "sites": [["Zn", "2a", 0, 0, 0], ["Mn", "2a", 0, 0, 0.2178], ["Mn", "2b", "1/3", "2/3", 0.1849], ["Mn", "2b", "1/3", "2/3", 0.4019], ["Nb", "2c", "2/3", "1/3", 0.0611], ["Nb", "2c", "2/3", "1/3", 0.3452], ["O", "6d", 0.0035, 0.3605, 0.289], ["O", "6d", 0.329, 0.0225, 0.6167], ["O", "6d", 0.3786, 0.0575, 0.9533]], "relaxed_in": "r²SCAN+U (U = 1.7 eV on Mn)", "starting_structure": "a calculated one from the Materials Project"}, "values": {"magnetic_order": "ferrimagnetic", "kind_of_order_is_decided_in_this_method": true, "net_moment_μB_per_formula_unit": 5.0, "magnetisation_T": 0.34, "site_moments_μB": {"Mn1": -4.2, "Mn2": 4.18, "Mn3": 4.15, "O3": 0.03}, "list_of_orders": [{"order": "the ground state's order (spins opposed in all of the Mn1–Mn2 pairs at 3.10 Å, none of the Mn2–Mn3 pairs at 3.12 Å, none at 4.03 Å and none of the Mn1–Mn1 pairs at 7.16 Å)", "energy_meV_per_magnetic_atom": -29}, {"order": "spins opposed in all of the Mn1–Mn2 pairs at 3.10 Å, none of the Mn2–Mn3 pairs at 3.12 Å, all at 4.03 Å and all of the Mn1–Mn1 pairs at 7.16 Å", "energy_meV_per_magnetic_atom": -29}, {"order": "spins opposed in all of the Mn1–Mn2 pairs at 3.10 Å, half of the Mn2–Mn3 pairs at 3.12 Å, half at 4.03 Å and none of the Mn1–Mn1 pairs at 7.16 Å", "energy_meV_per_magnetic_atom": -27}, {"order": "parallel spins", "energy_meV_per_magnetic_atom": 0}]}, "ground_state": {"method": "r²SCAN+U", "program": "dft", "energy_above_hull_meV_per_atom": 11}, "notes_on_the_results": {"notes": ["By their coarse meshes of k-points, the list's energies can be several meV off.", "Spins are opposed in all of the Mn1–Mn2 pairs at 3.08 Å and in none of the Mn2–Mn3 pairs at 3.11 Å.", "This is the lowest state found from 28 collinear starts. The list's distances and energies, per Mn, are from rougher runs with fewer k-points, on the structure relaxed from parallel spins. With the two compared states relaxed and with the full k-points, this state lies 30 meV per Mn below parallel spins. The list leaves out further states, from −27 up."]}}